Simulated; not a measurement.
{"formula": "Li2BaGeTe3S", "space_group": "Cm", "property": "effective masses", "method": {"name": "r²SCAN+rVV10 without spin–orbit coupling or phonons, as the bare bands' conductivity masses, averaged over each edge's carriers at 300 K", "program": "The DFT code and BoltzTraP2 26.3.1", "known_error": "In our tests against HSE06 with spin–orbit coupling, r²SCAN's mean masses were 8% off for the electrons of 12 semiconductors and 13% off for the holes of nine, which were mostly too light."}, "notes": ["A carrier's mass is the harmonic mean over directions.", "The distance to the next band is the least at one k-point, among the states within 0.1 eV of the edge.", "Coordinates of k are in the reciprocal axes of the conventional cell.", "The remaining notes are on the crystal's structure and ground state.", "Without spin–orbit coupling, a narrow gap in r²SCAN+rVV10 of a compound of Sb, Te, Hg or Tl can be too wide as well as too narrow."], "values": {"electron_mass_mₑ": 0.36, "electron_masses_by_direction_mₑ": {"at 16° from a": 0.3, "along b": 0.37, "at 16° from the normal to the ab plane": 0.4}, "electron_density_of_states_mass_mₑ": 0.35, "effective_density_of_conduction_states_at_300_K_per_cm3": 5.2e+18, "conduction_bottom_at": "zone-boundary point k = (1, 0, −0.5)", "distance_to_the_next_conduction_band_eV": 2.53, "hole_mass_mₑ": 0.7, "hole_masses_by_direction_mₑ": {"at 13° from c": 1.8, "across that direction": 0.54}, "hole_density_of_states_mass_mₑ": 0.76, "effective_density_of_valence_states_at_300_K_per_cm3": 1.7e+19, "valence_top_at": "zone-boundary point k = (1, 0, −0.5)", "distance_to_the_next_valence_band_eV": 0.65}, "structure": {"cell": {"a": 8.782, "b": 10.533, "c": 6.623, "beta": 129.85}, "sites": [["Li", "4b", 0, 0.2271, 0], ["Ba", "2a", 0.4637, 0, 0.489], ["Ge", "2a", 0.9893, 0, 0.5467], ["Te", "2a", 0.6231, 0, 0.1242], ["Te", "4b", 0.1442, 0.2003, 0.5183], ["S", "2a", 0.0156, 0, 0.9044]], "relaxed_in": "r²SCAN+rVV10", "starting_structure": "a calculated one from the Open Quantum Materials Database"}, "ground_state": {"method": "r²SCAN+rVV10", "program": "dft", "energy_above_hull_meV_per_atom": 38, "magnetic_order": "none"}, "run_times": {"this_property": ["r²SCAN+rVV10 single point with band energies, 6 runs (8 atoms, 105 k-points): from 17 s (bands at 80 k-points) to 35 s (bands at 199 k-points) on 16 vCPUs (Intel Xeon), summing to 2.5 min.", "BoltzTraP2, band interpolation and Boltzmann transport (8 atoms, 3 bands, 473 irreducible k-points): 19 s on 4 vCPUs (AMD EPYC).", "Together these used 41 vCPU-minutes."]}}